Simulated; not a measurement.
{"formula": "Ta5B2P", "space_group": "I4/mcm", "property": "surface energy and work function", "of": {"face": "(0 0 1)", "termination": "half a plane of P, with 2 Ta at 1.25 Å beneath it as cut"}, "method": {"name": "r²SCAN on a slab", "program": "dft", "known_error": "In our r²SCAN tests, work functions were 0.2 eV too low on average and up to 0.7 (37 faces of 16 crystals), and five elements' mean surface energies within 21% of measurement; compounds' are untested."}, "notes": ["The surface stress is rough: in our test on one face of a metal, it went from 0.8 to 1.9 N/m with the mesh and the thickness.", "The cut leaves half of one plane on each side, and a face that ends in a whole plane can have very different values.", "The cut breaks 31.5 Ta–Ta (2.89 to 3.24 Å) and 26.3 Ta–P (2.62 to 2.87 Å) bonds per nm², for the two new faces together.", "The slab is bare and stoichiometric. A learned potential (PET-OMat) chose its cut and starting positions, from which r²SCAN relaxed it. A reconstruction may have been missed, and no other thickness was tried.", "The values leave out spin–orbit coupling."], "structure": {"cell": {"a": 6.167, "c": 11.47}, "sites": [["Ta", "4c", 0, 0, 0], ["Ta", "16l", 0.1669, 0.6669, 0.1411], ["B", "8h", 0.3827, 0.8827, 0], ["P", "4a", 0, 0, 0.25]], "relaxed_in": "r²SCAN", "starting_structure": "a calculated one from the Alexandria database", "slab": {"atoms": 64, "thickness_A": 11.5, "surface_cell": {"a": 8.72, "b": 8.72, "gamma": 90.0}}}, "values": {"surface_energy_J_per_m2": 2.6, "work_function_eV": 4.31, "tensile_surface_stress_averaged_over_directions_N_per_m": 2.8, "outer_atoms_move_out_from_slab_middle_A": {"P": -0.2}}, "ground_state": {"method": "r²SCAN", "program": "dft", "energy_above_hull_meV_per_atom": 0, "magnetic_order": "none"}, "notes_on_the_results": {"notes": ["Another cut of this face gives 2.64 J/m², as the mean of its two sides."]}, "run_times": {"this_property": ["The learned potential PET-OMat, first guess at the structure, which DFT may not use (16 atoms): 9 s on 4 vCPUs (Intel Xeon).", "The learned potential PET-OMat, screening and relaxations of candidate slabs, 3 runs (at most 112 atoms): from 66 s (1 face) to 3.5 min (13 faces) on 16 vCPUs (AMD EPYC), summing to 5.7 min.", "r²SCAN relaxation in a fixed cell, 7 runs (cell with vacuum): from 31 s (48 atoms, 25 k-points, 6 steps) to 4.5 min (64 atoms, 18 k-points, 7 steps) on 16 vCPUs, summing to 14 min.", "r²SCAN single point, 13 runs: from 14 s (32 atoms, 81 k-points, cell with vacuum) to 4.8 min (64 atoms, 45 k-points, cell with vacuum) on 16 vCPUs, summing to 19 min.", "Together these used 10 vCPU-hours.", "These runs were for 7 cuts of its faces together."]}}